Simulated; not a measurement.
{"formula": "Ta2Sb5S12", "space_group": "C2/m", "property": "Mössbauer parameters", "of": {"nucleus": "121Sb"}, "method": {"name": "r²SCAN+rVV10", "program": "dft", "known_error": "In our tests its isomer shifts missed 16 measured ones by 0.5 mm/s on average, and its quadrupole couplings missed 83 measured ones of various elements, three of them Sb's, by 10% in the median."}, "notes": ["The parameters are for atoms at rest. Velocities are for the γ ray of 37.13 keV. The coupling is eQVzz, for the ground level's tabulated quadrupole moment Q of −543 mb (Stone, IAEA, INDC(NDS)-0833, 2021). A site's number counts its element's sites in the structure's order.", "The isomer shift is against InSb, from the density at the nucleus by a straight line that is fitted to the measured shifts of 16 sites. In our tests that line put InSb itself at +0.47 mm/s, and not at zero. How well it ranks similar crystals hasn't been tested.", "Spin–orbit coupling is left out, which can move the gradients at and beside Ta and Sb. In our tests it moved some heavy elements' by next to nothing, and Bi's in Bi₂Se₃ by over half."], "structure": {"cell": {"a": 19.659, "b": 6.989, "c": 6.548, "beta": 95.47}, "sites": [["Ta", "4g", 0, 0.2444, 0], ["Sb", "2c", 0, 0, 0.5], ["Sb", "4i", 0.1956, 0, 0.577], ["Sb", "4i", 0.3304, 0, 0.0105], ["S", "4i", 0.0727, 0, 0.1802], ["S", "4i", 0.4309, 0, 0.8045], ["S", "8j", 0.0747, 0.2567, 0.7269], ["S", "8j", 0.2274, 0.2545, 0.2467]], "relaxed_in": "r²SCAN+rVV10", "starting_structure": "a calculated one from the Alexandria database"}, "values": {"sites": {"Sb1": {"isomer_shift_mm_per_s": -6.62, "quadrupole_coupling_mm_per_s": 2.4, "Vzz_1e21_V_per_m2": -5.47, "asymmetry": 0.45, "Vzz_axis": "at 56° to its shortest bond (to S)"}, "Sb2": {"isomer_shift_mm_per_s": -6.38, "quadrupole_coupling_mm_per_s": 7.01, "Vzz_1e21_V_per_m2": -16.0, "asymmetry": 0.25, "Vzz_axis": "at 44° to its shortest bond (to S)"}, "Sb3": {"isomer_shift_mm_per_s": -6.48, "quadrupole_coupling_mm_per_s": 6.39, "Vzz_1e21_V_per_m2": -14.6, "asymmetry": 0.47, "Vzz_axis": "at 38° to its shortest bond (to S)"}}, "mean_isomer_shift_mm_per_s": -6.47}, "ground_state": {"method": "r²SCAN+rVV10", "program": "dft", "energy_above_hull_meV_per_atom": 109, "magnetic_order": "none"}, "notes_on_the_results": {"notes": ["By Löwdin's projections, Sb1's valence shell holds 1.84 s and 2.26 p electrons, of which the p orbital along the axis of Vzz holds 0.78 electrons, and the two across it 0.74 each on average; Sb2's valence shell holds 1.88 s and 2.36 p electrons, of which the p orbital along the axis of Vzz holds 0.84 electrons, and the two across it 0.76 each on average; Sb3's valence shell holds 1.86 s and 2.30 p electrons, of which the p orbital along the axis of Vzz holds 0.84 electrons, and the two across it 0.73 each on average. These counts move charge from anions to cations, so they compare only between sites with like neighbours, and to about 0.03 electron. In our tests an imbalance of under 0.2 electron followed the gradient poorly. In a few test crystals an s electron was worth about −19 mm/s of shift, and a p electron +1."]}, "run_times": {"this_property": ["r²SCAN+rVV10 single point with electric field gradients, 2 runs (19 atoms): 22 s (192 k-points) and 44 s (448 k-points) on 16 vCPUs (AMD EPYC).", "r²SCAN+rVV10 single point (19 atoms, 192 k-points): 26 s on 16 vCPUs (AMD EPYC).", "Together these used 25 vCPU-minutes."]}}